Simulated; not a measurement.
{"formula": "Ag3TaSe4", "space_group": "P-43m", "property": "Bader charges", "method": {"name": "r²SCAN+rVV10, with Bader's analysis of the density", "program": "our DFT code", "known_error": "In our tests on over 100 crystals, our DFT code's and VASP's mean charges of an element differed by 0.01 e in the median, and by about 0.3 e at most, in perchlorates, where our DFT code's match a calculation with all the electrons."}, "notes": ["A Bader charge is not an oxidation state: in a salt it's usually smaller, and in an alloy it also counts how the atoms share the space.", "Our own script averages the atoms' charges, and gives any maximum of the density on a bond between two like atoms of a non-metal or metalloid to those atoms.", "The values leave out spin–orbit coupling.", "The remaining notes are on the crystal's structure and ground state.", "r²SCAN+rVV10 puts Cu's and Ag's filled d levels too high, so such a compound's gap is typically 0.6 to 1.1 eV too narrow, and can close."], "structure": {"cell": {"a": 6.152}, "sites": [["Ag", "3c", 0, 0.5, 0.5], ["Ta", "1b", 0.5, 0.5, 0.5], ["Se", "4e", 0.2679, 0.2679, 0.2679]], "relaxed_in": "r²SCAN+rVV10", "starting_structure": "a calculated one, made by putting other elements into a structure from the Materials Project or the Crystallography Open Database and relaxing it with the learned potential PET-OMat"}, "values": {"mean_charges_e": {"Ag": 0.27, "Ta": 1.73, "Se": -0.63}, "mean_basin_volumes_Å3": {"Ag": 23.4, "Ta": 15.2, "Se": 35.3}}, "ground_state": {"method": "r²SCAN+rVV10", "program": "our DFT code", "energy_above_hull_meV_per_atom": 11, "magnetic_order": "none"}, "notes_on_the_results": {"notes": ["The basins leave out 3% of the cell, where the density is under 0.001 electrons per bohr³."]}, "run_times": {"this_property": ["Our DFT code, r²SCAN+rVV10 single point with Bader charges (8 atoms, 256 k-points): 24 s on 4 vCPUs (AMD EPYC)."]}}